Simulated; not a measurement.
{"formula": "SrCo2Ge2", "space_group": "I4/mmm", "property": "Bader charges", "method": {"name": "r²SCAN, with Bader's analysis of the density", "program": "our DFT code", "known_error": "In our tests on over 100 crystals, our DFT code's and VASP's mean charges of an element differed by 0.01 e in the median, and by about 0.3 e at most, in perchlorates, where our DFT code's match a calculation with all the electrons."}, "notes": ["A Bader charge is not an oxidation state: in a salt it's usually smaller, and in an alloy it also counts how the atoms share the space.", "Our own script averages the atoms' charges, and gives any maximum of the density on a bond between two like atoms of a non-metal or metalloid to those atoms.", "Electrons between the atoms, as in an electride, count as an atom's unless the density has a maximum there.", "The remaining notes are on the crystal's structure and ground state.", "r²SCAN can give a metal moments that are too large, or that the real one lacks, and can choose the wrong order."], "caution": "The crystal's structure or ground state is in some doubt; see the notes after the results.", "values": {"mean_charges_e": {"Sr": 1.38, "Co": -0.12, "Ge": -0.58}, "mean_basin_volumes_Å3": {"Sr": 17.8, "Co": 14.6, "Ge": 21.3}}, "structure": {"cell": {"a": 4.094, "c": 10.689}, "sites": [["Sr", "2a", 0, 0, 0], ["Co", "4d", 0, 0.5, 0.25], ["Ge", "4e", 0, 0, 0.3599]], "relaxed_in": "r²SCAN", "starting_structure": "a calculated one from the Materials Project"}, "ground_state": {"method": "r²SCAN", "program": "our DFT code", "energy_above_hull_meV_per_atom": 0, "magnetic_order": "antiferromagnetic"}, "notes_on_the_results": {"notes": ["The remaining notes are on the crystal's structure and ground state.", "In its magnetic order, a distortion strains the crystal by up to 0.3%, which is averaged out in the structure that is given."]}, "run_times": {"this_property": ["Our DFT code, r²SCAN single point with Bader charges (10 atoms, 600 k-points, spin-polarised): 70 s on 16 vCPUs (Intel Xeon)."]}}